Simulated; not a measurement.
{"formula": "Ni4TiGeO8", "space_group": "F-43m", "property": "band gap", "method": {"name": "HSE06, without phonons or spin–orbit coupling", "program": "dft", "known_error": "In our tests on 44 magnetic insulators of 3d metals, HSE06 missed the measured gap, mostly an edge of absorption, by 0.7 eV on average, and was usually too wide."}, "notes": ["Whether the gap is direct is judged in the zone of the magnetic cell, which is twice as large as the crystal's primitive cell and folds its bands.", "Excitations within a partly filled d shell can absorb light far below this gap.", "The remaining notes are on the crystal's structure and ground state.", "r²SCAN+U can choose the wrong magnetic order, or give one to a crystal that really has none."], "structure": {"cell": {"a": 8.298}, "sites": [["Ni", "16e", 0.6256, 0.6256, 0.6256], ["Ti", "4a", 0, 0, 0], ["Ge", "4c", 0.25, 0.25, 0.25], ["O", "16e", 0.3744, 0.3744, 0.3744], ["O", "16e", 0.8723, 0.8723, 0.8723]], "relaxed_in": "r²SCAN+U (U = 2.4 eV on Ni and 1.4 eV on Ti)", "starting_structure": "a calculated one from the Materials Project"}, "values": {"band_gap_eV": 4.18, "gap_type": "direct", "least_direct_gap_eV": 4.18, "sizes_of_the_largest_moments_within_atomic_spheres_μB": {"Ni": 1.71}}, "ground_state": {"method": "r²SCAN+U", "program": "dft", "energy_above_hull_meV_per_atom": 2, "band_gap_eV": 3.13, "magnetic_order": "antiferromagnetic"}, "run_times": {"this_property": ["HSE06 single point with band energies (28 atoms, 32 k-points, bands at 2 k-points, spin-polarised): 1.8 min on 16 vCPUs (AMD EPYC)."]}}